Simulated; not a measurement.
{"formula": "Mn(H2PO4)2·4H2O", "space_group": "P-1", "property": "band gap", "method": {"name": "HSE06, without phonons or spin–orbit coupling", "program": "dft", "known_error": "We have no test on such salts of divalent manganese, and in our tests on ten ionic halides without moments, to which it gave 4 to 6 eV, HSE06 was 1.1 to 2.6 eV narrower than the measured band gap."}, "notes": ["Excitations within a partly filled d shell can absorb light far below this gap.", "Coordinates of k are in the reciprocal axes of the conventional cell.", "The remaining notes are on the crystal's structure and ground state.", "r²SCAN+U+rVV10 can choose the wrong magnetic order, or give one to a crystal that really has none."], "values": {"band_gap_eV": 5.49, "gap_type": "direct", "valence_top_at": "Γ", "conduction_bottom_at": "Γ", "least_direct_gap_eV": 5.49, "sizes_of_the_largest_moments_within_atomic_spheres_μB": {"Mn": 4.28}}, "structure": {"cell": {"a": 7.584, "b": 7.771, "c": 9.146, "alpha": 67.3, "beta": 85.52, "gamma": 73.4}, "sites": [["Mn", "2i", 0.1455, 0.2277, 0.2985], ["H", "2i", 0.0088, 0.3235, 0.8046], ["H", "2i", 0.1711, 0.6272, 0.5056], ["H", "2i", 0.1806, 0.7327, 0.8765], ["H", "2i", 0.2121, 0.8716, 0.0944], ["H", "2i", 0.3042, 0.0385, 0.0689], ["H", "2i", 0.3252, 0.994, 0.8557], ["H", "2i", 0.3289, 0.4432, 0.388], ["H", "2i", 0.3553, 0.5001, 0.6027], ["H", "2i", 0.3434, 0.8153, 0.4405], ["H", "2i", 0.413, 0.426, 0.2317], ["H", "2i", 0.4846, 0.7398, 0.134], ["H", "2i", 0.4793, 0.945, 0.3805], ["P", "2i", 0.091, 0.1009, 0.6959], ["P", "2i", 0.2454, 0.4313, 0.9161], ["O", "2i", 0.0242, 0.7945, 0.1946], ["O", "2i", 0.0441, 0.9099, 0.747], ["O", "2i", 0.0548, 0.2319, 0.5242], ["O", "2i", 0.0718, 0.4939, 0.8149], ["O", "2i", 0.263, 0.6077, 0.9521], ["O", "2i", 0.2656, 0.2567, 0.0694], ["O", "2i", 0.3007, 0.0618, 0.7385], ["O", "2i", 0.3048, 0.5822, 0.4954], ["O", "2i", 0.3215, 0.9159, 0.0516], ["O", "2i", 0.3462, 0.365, 0.3219], ["O", "2i", 0.3514, 0.9492, 0.4042], ["O", "2i", 0.4146, 0.3842, 0.8112]], "relaxed_in": "r²SCAN+U+rVV10 (U = 1.7 eV on Mn)", "starting_structure": "a calculated one from the Materials Cloud three-dimensional crystals database, as copied in the data set Massive Atomic Diversity"}, "ground_state": {"method": "r²SCAN+U+rVV10", "program": "dft", "energy_above_hull_meV_per_atom": 0, "band_gap_eV": 4.28, "magnetic_order": "antiferromagnetic"}, "notes_on_the_results": {"notes": ["The valence bands are as high at the zone-boundary point k = (0.5, 0, 0), to within 0.01 eV."]}, "run_times": {"this_property": ["HSE06 single point with band energies (54 atoms, 12 k-points, bands at 6 k-points, spin-polarised): 1.9 min on 16 vCPUs (AMD EPYC)."]}}